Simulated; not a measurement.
{"formula": "CaAuZn4", "space_group": "Cmcm", "property": "plasma frequency and Fermi velocity", "method": {"name": "r²SCAN", "program": "The DFT code and BoltzTraP2 26.3.1", "known_error": "In our tests on 28 metals, its plasma frequencies missed the measured ones by 13% in the median and were mostly too high, most of all in the magnets Fe and FeSn, at 1.7 and 2.6 times the measured."}, "notes": ["BoltzTraP2 interpolated the bands from 2944 irreducible k-points. The sums over the Fermi surface are at 300 K, without spin–orbit coupling. The plasma frequency is Drude's, unscreened. All electrons are taken to have one mean free path λ, which isn't calculated. Correlations that make electrons heavier are left out."], "structure": {"cell": {"a": 4.228, "b": 15.743, "c": 6.615}, "sites": [["Ca", "4c", 0, 0.3769, 0.25], ["Au", "4c", 0, 0.7331, 0.25], ["Zn", "4a", 0, 0, 0], ["Zn", "4c", 0, 0.5674, 0.25], ["Zn", "8f", 0, 0.1648, 0.0598]], "relaxed_in": "r²SCAN", "starting_structure": "a calculated one from the Alexandria database"}, "values": {"plasma_frequency_eV": 5.6, "rms_fermi_velocity_1e5_m_per_s": 7.01, "resistivity_times_mean_free_path_1e-16_ohm_m2": 11.9, "lowest_plasma_frequency_eV": 5.39, "highest_plasma_frequency_eV": 6.0, "resistivity_times_mean_free_path_along_best_axis_1e-16_ohm_m2": 10.9, "resistivity_times_mean_free_path_along_worst_axis_1e-16_ohm_m2": 12.6}, "ground_state": {"method": "r²SCAN", "program": "dft", "energy_above_hull_meV_per_atom": 122, "magnetic_order": "none"}, "notes_on_the_results": {"notes": ["The plasma frequency is 6.00 eV along a, 5.39 along b and 5.39 along c, with a root mean square of 5.60. On their own k-mesh, these sums have 0.45 states per eV and atom at the Fermi level.", "The resistivity times λ is 10.9 × 10⁻¹⁶ Ω m² along a, 12.4 along b and 12.6 along c, with a harmonic mean of 11.9."]}, "run_times": {"this_property": ["r²SCAN single point with band energies, 12 runs (12 atoms, 216 k-points): from 14 s (bands at 320 k-points) to 44 s (bands at 982 k-points) on 16 vCPUs, summing to 5.0 min.", "BoltzTraP2, band interpolation and Boltzmann transport, 5 runs (12 atoms, 9 bands): from 10 s (436 irreducible k-points) to 64 s (2,944 irreducible k-points) on 4 vCPUs (Intel Xeon), summing to 1.9 min.", "Together these used 89 vCPU-minutes."]}}